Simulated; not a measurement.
{"formula": "Sr2RhTaO6", "space_group": "I4/m", "property": "point defect", "of": {"defect": "Nd on Sr's site"}, "method": {"name": "DD-RSH-CAM supercell at one k-point, with the atoms held where r²SCAN left them after a search in PBEsol, and corrected for its size, with the 4f electrons of Nd held in the core, as many as Nd³⁺ has", "program": "VASP 6.6.1, with our DFT code for the band gap and the permittivities, and pydefect 0.10.1 for the correction", "known_error": "This sort of defect wasn't checked systematically, but donors' levels deeper than 0.1 eV were 0.4 eV from measured ones on average, and anion vacancies' 0.2 eV; any level at which the 4f shell of Nd gains or loses an electron is missing, and so is any charge that needs one."}, "notes": ["Charges from +1 to −1 were calculated, in a supercell of 60 atoms whose images lie 9.7 Å apart. There, at one mean-value k-point, away from Γ, VASP relaxed ten defect structures with PBEsol, and then, with r²SCAN, the best at each charge that the defect held. A relaxation stops, often at its first step in the second functional, once it is predicted to gain under 4 meV more in the first or 8 meV in the second, and that gain is counted. One that runs out of steps may have up to 50 meV left. The size correction (after Kumagai and Oba) uses a static permittivity of 18 to 21 by axis.", "Only the nearest neighbours are listed, so longer bonds may be left out.", "The remaining notes are on the crystal's structure and ground state.", "In our tests on compounds of Rh, Ir, Pd, Pt or Au with oxygen or a halogen, the gap in r²SCAN was typically 30 to 50% narrower than HSE06's, which may itself be too wide."], "caution": "Some of these results are doubtful; see the notes after them.", "values": {"host_band_gap_eV": 4.22, "stable_charges": null, "transition_levels": [{"charges": "+1/0", "above_valence_band_eV": null, "below_conduction_band_eV": null}]}, "structure": {"cell": {"a": 5.593, "c": 8.001}, "sites": [["Sr", "4d", 0, 0.5, 0.25], ["Rh", "2a", 0, 0, 0], ["Ta", "2b", 0, 0, 0.5], ["O", "4e", 0, 0, 0.2534], ["O", "8h", 0.2157, 0.2913, 0]], "relaxed_in": "r²SCAN", "starting_structure": "a calculated one, made by putting other elements into a structure from the Materials Project or the Crystallography Open Database and relaxing it with the learned potential PET-OMat"}, "ground_state": {"method": "r²SCAN", "program": "our DFT code", "energy_above_hull_meV_per_atom": 0, "magnetic_order": "none"}, "notes_on_the_results": {"notes": ["VASP then ran DD-RSH-CAM on two of the defect's structures and on the perfect cell, with the atoms held. Those are the states that were stable in r²SCAN or might become so, and the hybrid hasn't tested any other charge. The valence-band top is the perfect cell's highest level, moved by r²SCAN's step from its k-point to the true top, and the gap of 4.2 eV is DD-RSH-CAM's by our DFT code. These values leave out spin–orbit coupling, which narrows the ground state's gap by 0.04 eV. DD-RSH-CAM's share of exact exchange falls from 100% at short range to 18% at long range, which is the inverse of the crystal's electronic permittivity, and is half way between at 0.3 Å. Where a band edge is made of d levels whose shell isn't full, DD-RSH-CAM's gap can be far too wide: by 1 to 3 eV in the monoxides from MnO to NiO (Liu et al., 2020, J. Phys.: Condens. Matter 32, 015502). In our tests it is 0.7 eV too wide in TiO₂, whose shell is empty, and in LiCoO₂, whose cobalt has no moment, it is 6.5 eV where HSE06 gives 4.2.", "The study in r²SCAN has these doubts. An electron traps itself beside it by 0.32 eV, and in the perfect crystal by 0.18 eV, so the defect hardly binds it, and the energy and levels at a charge of 0 aren't counted. The hybrid ran only on its structures, so a level beside a charge of 0 isn't settled here either.", "As the Fermi level rises through the gap, the defect's charge seems to go from +1 to 0. (+1/0) isn't settled, and came out 3.21 eV above the valence-band top and 1.01 eV below the conduction-band bottom. No negative state was found to be stable in the gap (but no starting structure put a second electron into the first one's distortion).", "Counting from the valence-band top, the study from r²SCAN's energies, in HSE06's gap of 3.0 eV, has (+1/0) at 2.70 eV. That puts (+1/0) 0.32 eV below HSE06's conduction-band bottom. That study's energy at a charge of 0 isn't plain r²SCAN's, whose self-interaction tends to spread a carrier. The trapped electron's energy is taken from its orbital, as calculated in the same structure without that carrier. Not all of that study's levels are settled.", "At a charge of +1, it has 12 O at 2.48 to 3.04 Å, where Sr had 12 O at 2.61 to 3.03 Å. At a charge of 0, with one unpaired electron and 78% of the atoms' spin on one Rh, it has 12 O at 2.40 to 3.18 Å, where Sr had 12 O at 2.61 to 3.03 Å.", "At a charge of 0, DD-RSH-CAM leaves a force of 0.9 eV/Å, net of any in the perfect cell, on an atom, so that state might gain up to some tenths of an eV by relaxing. With self-interaction taken out, the study in r²SCAN traps an electron 0.32 eV from the conduction-band bottom, at a charge of 0. Methods can differ by half an eV or more on such a carrier, even on one structure.", "The 4f electrons of Nd are held in the core, so any band edge, level or trapping that they would bring is left out. At a charge of −1 the extra electrons spread widely from each of the search's usual starting structures that settled in PBEsol, whose conduction band lies too low. So four distorted starting structures were relaxed again at a k-point where that band lies 0.31 eV higher. None gave a settled structure with those electrons localised in the gap. A DX centre isn't ruled out.", "Another form of this crystal is 1 meV per atom lower, so this one may be unstable to a distortion that this supercell can't hold."]}, "run_times": {"this_property": ["Our DFT code, r²SCAN DFPT permittivity and Born charges with their ground state (10 atoms, 5×5×5 k-mesh, further k-points of its own for the field's response): 17 s on 16 vCPUs (AMD EPYC).", "Our DFT code, RPA@r²SCAN dielectric matrix at one q-point with its ground state (10 atoms, 4 k-points, 1,123 empty bands, 150 eV screening cutoff): 13 s on 16 vCPUs (AMD EPYC).", "Our DFT code, DD-RSH-CAM single point (10 atoms, 4×4×4 k-mesh): 20 s on 16 vCPUs (AMD EPYC).", "Our DFT code, DD-RSH-CAM's screened stand-in single point with band energies (10 atoms, 4×4×4 k-mesh, bands at 3 k-points): 25 s on 16 vCPUs (AMD EPYC).", "Our DFT code, HSE06 single point with band energies (10 atoms, 4×4×4 k-mesh, bands at 3 k-points): 24 s on 16 vCPUs (AMD EPYC).", "Our DFT code, r²SCAN single point with band energies (10 atoms, 6×6×6 k-mesh, bands at 4 k-points): 12 s on 4 vCPUs (AMD EPYC).", "Our DFT code, r²SCAN DFPT Γ-point phonons, permittivity and Born charges with their ground state (10 atoms, 5×5×5 k-mesh, further k-points of its own for the field's response): 26 s on 16 vCPUs (AMD EPYC).", "pydefect, finite-size charge corrections, 19 runs: 2 to 3 s each on 4 vCPUs, summing to 43 s.", "Its runs, timed or not, include those on the perfect crystal, and the semilocal search for the defect's structures."]}}